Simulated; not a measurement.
{"formula": "MnSe2O5", "space_group": "Pbcn", "property": "magnetic ordering temperature, exchange couplings and magnons", "method": {"name": "r²SCAN+U (U = 1.7 eV on Mn) fit to collinear orders' energies, with a classical Monte Carlo", "program": "The DFT code and UppASD 6.0.2", "known_error": "On oxides and fluorides with a U it was mostly too low, and came within a quarter of the measured ordering temperature for 7 of 9 in our first test but only 1 of 11 in a second, where it gave 0.1 to 2 times the measured one, and it was far too high for a ferromagnetic iodide."}, "notes": ["These values belong to the calculated collinear order, which may well not be the real one, and another order would have others.", "The couplings are from the energies of collinear orders, with the relaxed crystal held. 12 runs were made, in cells of up to 64 atoms. The k-meshes have 12 to 24 points.", "The Curie–Weiss temperature is much rougher than an ordering temperature, and can have the wrong sign where couplings compete.", "With the same couplings, quantum spins S would have mean-field and Curie–Weiss temperatures (S + 1)/S times as large as these classical ones.", "With a U the couplings and magnons may still be too strong. Classical spins order too low, which can hide that in the temperature.", "The remaining notes are on the crystal's structure and ground state.", "In our tests on oxides of divalent Mn or Ni, the gap in r²SCAN with a U was mostly too narrow, by up to 1.8 eV.", "r²SCAN+U can choose the wrong magnetic order, or give one to a crystal that really has none."], "caution": "Some of these results are doubtful; see the notes after them.", "values": {"neel_temperature_K": null}, "structure": {"cell": {"a": 6.855, "b": 10.656, "c": 6.306}, "sites": [["Mn", "4c", 0, 0.0584, 0.25], ["Se", "8d", 0.1295, 0.3445, 0.0375], ["O", "4c", 0, 0.4288, 0.25], ["O", "8d", 0.1641, 0.0681, 0.546], ["O", "8d", 0.1952, 0.2128, 0.1604]], "relaxed_in": "r²SCAN+U (U = 1.7 eV on Mn)", "starting_structure": "a measured one from the Crystallography Open Database"}, "ground_state": {"method": "r²SCAN+U", "program": "dft", "energy_above_hull_meV_per_atom": 0, "magnetic_order": "antiferromagnetic"}, "notes_on_the_results": {"notes": ["The fit is too poor for any of the figures below to be given as a value. Such a misfit comes from couplings of more than two spins, from orbitals that are filled differently in different orders, or from longer couplings than could be fitted.", "They are fitted to E = −Σ J e·e over pairs of unit vectors, so a positive J favours parallel spins. There are 5 couplings, out to 6.9 Å, which take in those of longer bonds. Of the couplings, 2 are too small to tell from none, and taken as none. The fit misses the energies by 0.25 meV per spin, where those energies span 3.2 meV per spin. The spins are Mn 5.0 μB, by the orders' net moments.", "The chief couplings in meV, each with the first atom's number of such neighbours and how their spins lie: Mn–Mn +0.39 (2 at 3.39 Å, parallel), −0.29 (4 at 6.19 Å, opposed), −0.51 (4 at 6.34 Å, opposed).", "All of one atom's couplings add up to: Mn +3.96 meV. In such a sum each counts as positive where it favours this order. In the model, parallel spins lie 3.2 meV per spin above this order, with the structure held.", "In the model this order is stable against every small turn, so no spiral, canting or other order lies lower.", "In a classical Monte Carlo (UppASD) it orders at 12 K, against 15 K in mean field. The Curie–Weiss temperature is −9.3 K for these classical spins.", "Magnons, by UppASD's linear spin-wave theory without anisotropy: their band is 1.9 meV wide, and long waves travel at 0.91 km/s in the fastest direction and 0.47 in the slowest."]}, "run_times": {"this_property": ["r²SCAN+U single point, 9 runs (spin-polarised): from 11 s (32 atoms, 24 k-points) to 32 s (64 atoms, 16 k-points) on 16 vCPUs (AMD EPYC), summing to 3.4 min.", "r²SCAN+U single point, 3 runs (32 atoms, 24 k-points, spin-polarised): 37 to 50 s each on 4 vCPUs (AMD EPYC), summing to 2.2 min.", "UppASD, classical Heisenberg Monte Carlo temperature scan with the model's ground state and spin waves (4 spins and 20 couplings per cell, supercells of some thousands of spins): 25 s on 16 vCPUs (AMD EPYC).", "Together these used 70 vCPU-minutes."]}}